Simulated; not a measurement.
{"formula": "Mg2Co3CrS8", "space_group": "R-3m", "property": "lattice thermal conductivity", "of": {"temperature_K": 300}, "method": {"name": "the phonons' Boltzmann equation with three-phonon, four-phonon and isotope scattering but none by spins, and wave-like tunnelling between branches, on forces from r²SCAN", "program": "The DFT code, phono3py 4.13 and FourPhonon 1.3, with our own scripts for the force constants", "known_error": "In our test of r²SCAN near 300 K on 44 crystals that are bonded in three dimensions, it lay typically 13% above single crystals' measured values and 50% above polycrystals', and one in ten was off by a factor of 2. None of those was a metal or a magnet, or held hydrogen."}, "notes": ["The conductivity is a mean over directions, for the perfect lattice as it is at 0 K, whether or not that survives to this temperature.", "The force constants were fitted to the forces in 46 randomly displaced supercells, with Born charges found by perturbation theory with PBEsol+U, on the crystal as relaxed in that, with a U of 3.32 eV on Co and 2.8 eV on Cr.", "The forces are those of the antiferromagnetic state that was calculated, at 0 K. Heat that the spins carry is left out, and so is their scattering of phonons. That scattering would lower the lattice's part, above all where the spins are disordered. In our test at 300 K, MnF₂, MnO and MnTe, and NiO and Fe₂O₃ with a U, came out at 0.7 to 1.4 times their measured conductivities, but Cr₂O₃ at 3.4 times.", "The strongest bonds set the cubic forces' share, which says little of a loosely held atom.", "The carriers' medians are weighted by the heat that each mode carries, and that of the free path needn't be the product of the other two. These medians follow whichever modes still carry the heat, so more scattering can raise them.", "Branches are counted from the lowest at each wavevector.", "The phonons' mesh has 729 wavevectors, and a listed mode's share of the heat is that of all its equivalent wavevectors together. The modes nearest Γ also stand for the longer waves that the mesh misses, so their shares, and those of the lowest frequencies, depend on the mesh.", "Tunnelling between branches is in the conductivity, and is left out of the shares of the heat and of the medians.", "The grains' walls are taken to scatter every phonon.", "The crystal is taken as perfectly ordered, and any mixing of its elements on one kind of site, as in a solid solution, would usually lower the conductivity, and greatly if their masses differ widely.", "An element's sites are numbered in the order in which the structure lists them.", "The heat capacity and the diffusivity too are the vibrations' alone.", "Wavevectors q are in the reciprocal axes of the conventional cell.", "The remaining notes are on the crystal's structure and ground state.", "r²SCAN can choose the wrong magnetic order, or give one to a crystal that really has none."], "caution": "The crystal's structure or ground state is in some doubt; see the notes after the results.", "structure": {"cell": {"a": 6.966, "c": 17.15}, "sites": [["Mg", "6c", 0, 0, 0.3749], ["Co", "9d", 0.5, 0, 0.5], ["Cr", "3a", 0, 0, 0], ["S", "6c", 0, 0, 0.2322], ["S", "18h", 0.1481, 0.8519, 0.0926]], "relaxed_in": "r²SCAN", "starting_structure": "a calculated one from the Materials Project"}, "values": {"conductivity_W_per_m_K": 20, "conductivity_by_axis_W_per_m_K": {"a": 20, "b": 20, "c": 20}, "isotopically_pure_conductivity_W_per_m_K": 20, "conductivity_in_100_nm_grains_W_per_m_K": 9.1, "frequency_below_which_heat_is_carried_in_100_nm_grains_cm-1": {"50%": 94, "90%": 248}, "percent_of_heat_by_the_lowest_three_branches_in_100_nm_grains": 63, "lattice_thermal_diffusivity_mm2_per_s": 9.6, "isochoric_heat_capacity_MJ_per_m3_K": 2.08, "heat_carriers": {"median_free_path_nm": 140, "median_speed_km_per_s": 3.5, "median_lifetime_ps": 31, "percent_of_heat_capacity_that_carries_half_the_heat": 0.9}, "frequency_below_which_heat_is_carried_cm-1": {"50%": 66, "90%": 178}, "percent_of_heat_by_frequency_cm-1": {"0 to 25": 8, "25 to 50": 25, "50 to 75": 23, "75 to 100": 19, "100 to 125": 7, "125 to 150": 4, "150 to 175": 4, "175 to 200": 2, "200 to 225": 2, "225 to 250": 2, "over 250": 5}, "percent_of_heat_by_branch": {"1": 23, "2": 32, "3": 27, "4": 1, "5": 3, "6": 3, "7 to 42": 12}, "modes_that_carry_the_most_heat": [{"branch": 3, "at": "q = (1/9, 0, 0)", "equivalent_wavevectors": 6, "frequency_cm-1": 41, "speed_km_per_s": 6.7, "lifetime_ps": 110, "percent_of_heat": 6.2}, {"branch": 2, "at": "q = (1/9, 0, 0)", "equivalent_wavevectors": 6, "frequency_cm-1": 22, "speed_km_per_s": 3.7, "lifetime_ps": 180, "percent_of_heat": 3.0}, {"branch": 3, "at": "q = (1/9, 0, 1/3)", "equivalent_wavevectors": 6, "frequency_cm-1": 58, "speed_km_per_s": 6.3, "lifetime_ps": 64, "percent_of_heat": 2.9}, {"branch": 3, "at": "q = (0, 0, 1/3)", "equivalent_wavevectors": 2, "frequency_cm-1": 44, "speed_km_per_s": 6.6, "lifetime_ps": 130, "percent_of_heat": 2.9}, {"branch": 3, "at": "q = (0, 1/9, 1/3)", "equivalent_wavevectors": 6, "frequency_cm-1": 54, "speed_km_per_s": 6.0, "lifetime_ps": 67, "percent_of_heat": 2.7}, {"branch": 1, "at": "q = (1/9, 0, 0)", "equivalent_wavevectors": 6, "frequency_cm-1": 19, "speed_km_per_s": 3.2, "lifetime_ps": 220, "percent_of_heat": 2.7}, {"branch": 2, "at": "q = (0, 1/9, 1/3)", "equivalent_wavevectors": 6, "frequency_cm-1": 34, "speed_km_per_s": 3.8, "lifetime_ps": 120, "percent_of_heat": 2.0}, {"branch": 3, "at": "q = (1/9, 1/9, 1/3)", "equivalent_wavevectors": 12, "frequency_cm-1": 79, "speed_km_per_s": 6.0, "lifetime_ps": 30, "percent_of_heat": 1.9}], "heat_capacity_weighted_anharmonic_linewidth_percent_of_frequency": 0.46, "cubic_forces_at_classical_thermal_displacements_percent_of_harmonic": 15, "four_phonon_percent_of_heat_carrying_phonons_scattering": 4, "tunnelling_percent_of_conductivity": 1}, "ground_state": {"method": "r²SCAN", "program": "dft", "energy_above_hull_meV_per_atom": 74, "magnetic_order": "antiferromagnetic"}, "notes_on_the_results": {"notes": ["The conductivity would be 4% higher without four-phonon scattering, and 1% lower in the relaxation-time approximation.", "Our own correction for the longest sound waves, which phono3py's mesh samples poorly, gives 12% of the conductivity.", "By the fitted force constants, the lowest optical mode at Γ is 143 cm⁻¹, with 46% of its kinetic energy on S (33% on S2 and 13% on S1), 30% on Co and 23% on Cr; and the lowest mode of the waves that double the cell, at q = (1/2, 0, 1/2), is 70 cm⁻¹, moving the atoms mostly along c, with 51% of its kinetic energy on S (42% on S2), 28% on Co and 15% on Cr. A mode can be low because its atoms are heavy, so these shares needn't show which atom is held most loosely.", "A separate calculation of its harmonic spectrum, by frozen waves, found no imaginary mode at its own wavevectors.", "The remaining notes are on the crystal's structure and ground state.", "Without a U, the gap in r²SCAN of a compound with moments on an open d shell can be several times too narrow."]}, "run_times": {"this_property": ["Drawing of randomly displaced supercells: 2 s on 4 vCPUs (AMD EPYC).", "r²SCAN single point, 50 runs (spin-polarised): from 57 s (84 atoms, 6 k-points) to 7.1 min (112 atoms, 6 k-points) on 16 vCPUs, summing to 2.5 h.", "PBEsol+U single point (28 atoms, 25 k-points, spin-polarised): 23 s on 4 vCPUs (Intel Xeon).", "PBEsol+U single point (28 atoms, 108 k-points, spin-polarised): 10 s on 16 vCPUs (AMD EPYC).", "PBEsol+U relaxation (28 atoms, 25 k-points, spin-polarised, 5 steps): 8 s on 16 vCPUs (Intel Xeon).", "PBEsol+U single point with band energies, 2 runs (28 atoms, 108 k-points, spin-polarised): 21 s (bands at 24 k-points) and 58 s (bands at 36 k-points) on 16 vCPUs (Intel Xeon).", "PBEsol+U DFPT permittivity and Born charges with their ground state (28 atoms, 49 k-points, further k-points of its own for the field's response, spin-polarised): 3.9 min on 16 vCPUs (Intel Xeon).", "phono3py and FourPhonon, phonon Boltzmann transport with three-phonon scattering and randomly sampled four-phonon processes, after a fit of force constants to given forces (14 atoms, 729 three-phonon q-points): 5.5 min on 16 vCPUs (AMD EPYC).", "Together these used 43 vCPU-hours."]}}